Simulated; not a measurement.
{"formula": "Nb4AuInC2", "space_group": "P-6m2", "property": "orbital make-up of the electronic states", "method": {"name": "r²SCAN, with Löwdin's projections of the states", "program": "our DFT code", "known_error": "In our tests on 61 crystals, our DFT code and VASP agreed within 0.05 eV on a centre and 1 point on a share nine times in ten, but another choice of orbitals often changes a share by 10 to 60% of itself, and typically moves a centre by 0.1 eV, or by 0.3 for an early metal's d and 0.7 for a metal's p."}, "notes": ["Our DFT code projects the states on free atoms' orbitals, made orthogonal by Löwdin's method, and our own script averages over energy, so counts and shares are approximate.", "A shell's centre is the mean energy of the middle 80% of its filled states, over all its element's atoms, and its marks are the means around their 10% and 90% points. Its count includes its share of the bonds, so a formally empty shell has one too.", "Energies are from the Fermi level, and states are counted down to −12 eV, or −17 for Nb 4d, In 5s, In 5p and C 2p. A shell may have gaps between its marks, so its centre is a mean and needn't be a level. Weight in a distant band can pull a mark far out, and the centre too.", "Densities of states are of both spins, and are converged to about 5%, except beside narrow peaks and in dips. Those at the Fermi level are averaged over about 0.1 eV, so beside a steep edge they take in its tail.", "The rest of the states lies in shells that aren't named, such as most elements' outer s, or in no orbital, as between the atoms. Most metals' empty p shells aren't projected on, so their neighbours' counts and shares take in part of that weight.", "These states are calculated without spin–orbit coupling, which would split Au 5d and In 5p."], "values": {"filled_shells": {"Nb 4d": {"electrons_per_atom": 4.1, "centre_eV": -3.12, "lower_mark_eV": null, "upper_mark_eV": -0.6}, "Au 5d": {"electrons_per_atom": 9.5, "centre_eV": -4.75, "lower_mark_eV": -5.9, "upper_mark_eV": -3.0}, "In 5s": {"electrons_per_atom": 1.1, "centre_eV": -5.97, "lower_mark_eV": -8.8, "upper_mark_eV": -2.8}, "In 5p": {"electrons_per_atom": 2.1, "centre_eV": -3.27, "lower_mark_eV": -7.4, "upper_mark_eV": -1.3}, "C 2p": {"electrons_per_atom": 3.1, "centre_eV": -4.65, "lower_mark_eV": -6.1, "upper_mark_eV": -3.3}}, "states_at_the_fermi_level_per_eV_per_atom": 0.38, "mean_states_per_eV_per_atom_in_ranges_from_the_fermi_level": {"−1.5 to 0 eV": 0.5, "−0.3 to 0 eV": 0.44, "0 to 0.3 eV": 0.33, "0 to 1.5 eV": 0.54}, "shares_at_the_fermi_level_percent": {"Nb 4d": 83, "Au 5d": 5, "C 2p": 3, "In 5p": 2, "the rest": 7}, "states_at_the_fermi_level_per_eV_per_atom_of_its_element": {"Nb 4d": 0.62, "Au 5d": 0.14, "In 5s": 0.004, "In 5p": 0.072, "C 2p": 0.043}}, "structure": {"cell": {"a": 3.177, "c": 14.081}, "sites": [["Nb", "2g", 0, 0, 0.3278], ["Nb", "2h", "1/3", "2/3", 0.1589], ["Au", "1a", 0, 0, 0], ["In", "1d", "1/3", "2/3", 0.5], ["C", "2i", "2/3", "1/3", 0.2423]], "relaxed_in": "r²SCAN", "starting_structure": "a calculated one from the Open Quantum Materials Database"}, "ground_state": {"method": "r²SCAN", "program": "our DFT code", "energy_above_hull_meV_per_atom": 4, "magnetic_order": "none"}, "notes_on_the_results": {"notes": ["Part of Nb 4d lies far down, among the s bands, which pull its lower mark down to −7.6 eV, so that isn't given as a value.", "Within 1.5 eV of the Fermi level the density of states, per eV and atom and averaged over about 0.1 eV, is highest (0.77) at +1.00 eV. Within 1.5 eV of the Fermi level it is lowest (0.31) at +0.30 eV."]}, "run_times": {"this_property": ["Our DFT code, r²SCAN single point with density of states (8 atoms, 507 k-points, 2,880-point k-mesh for the density of states): 60 s on 4 vCPUs (AMD EPYC)."]}}